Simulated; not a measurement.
{"formula": "La4NiS7", "space_group": "C2/m", "property": "band gap", "method": {"name": "HSE06, without phonons or spin–orbit coupling", "program": "dft", "known_error": "In our tests on 44 magnetic insulators of 3d metals, HSE06 missed the measured gap, mostly an edge of absorption, by 0.7 eV on average, and was usually too wide."}, "notes": ["The least direct gap is taken within one spin.", "HSE06's band edges were sought on its k-mesh, at points where the ground state's bands lie at or near their edges, and where its own levels pointed to a narrower gap. So a place that symmetry doesn't fix is usually taken from those bands, and is only rough.", "HSE06 can open a false gap in a magnetic chalcogenide, pnictide or intermetallic compound of V, Cr, Fe, Co or Ni that is really a metal, or make a real gap far too wide: in one of our tests three times the measured one.", "Coordinates of k are in the reciprocal axes of the conventional cell.", "The remaining notes are on the crystal's structure and ground state.", "Without a U, r²SCAN can turn an insulating sulfide or selenide with moments into a metal, as r²SCAN did GaV₄S₈ in our tests, though most such metals had no gap in HSE06 either.", "r²SCAN can give a metal moments that are too large, or that the real one lacks, and can choose the wrong order."], "caution": "Some of these results are doubtful; see the notes after them.", "values": {"band_gap_eV": 1.23, "gap_type": "indirect", "valence_top_at": "zone-boundary point k = (0.5, 0.5, −0.5)", "conduction_bottom_at": "near k = (0.5, 0, −0.67)", "least_direct_gap_eV": 1.53, "least_direct_gap_at": "zone-boundary point k = (1, 0, 0)"}, "structure": {"cell": {"a": 15.347, "b": 4.613, "c": 10.818, "beta": 129.41}, "sites": [["La", "4i", 0.2842, 0, 0.6781], ["La", "4i", 0.4116, 0, 0.2174], ["Ni", "2a", 0, 0, 0], ["S", "2b", 0, 0.5, 0], ["S", "4i", 0.0621, 0, 0.2497], ["S", "4i", 0.2219, 0, 0.8658], ["S", "4i", 0.3628, 0, 0.4547]], "relaxed_in": "r²SCAN", "starting_structure": "a calculated one from the Open Quantum Materials Database"}, "ground_state": {"method": "r²SCAN", "program": "dft", "energy_above_hull_meV_per_atom": 106, "band_gap_eV": 0.0, "magnetic_order": "ferromagnetic", "kind_of_order_is_decided_in_this_method": false}, "notes_on_the_results": {"notes": ["Both edges belong to the minority spin.", "The moments change markedly in HSE06: one on Ni is 0.04 μB, against 0.46 μB in r²SCAN.", "HSE06's run for the gap ends with other moments than the ground state's: the net moment per formula unit goes from 0.50 to 0.00 μB.", "The structure was relaxed as a metal's, since r²SCAN leaves it no gap.", "The remaining notes are on the crystal's structure and ground state.", "The magnetic order is undecided, since the lowest states are too close to rank with confidence."]}, "run_times": {"this_property": ["HSE06 single point with band energies, 2 runs (12 atoms, 72 k-points, spin-polarised): 3.3 min (bands at 7 k-points) and 3.4 min (bands at 6 k-points) on 16 vCPUs (AMD EPYC).", "HSE06 single point with band energies (12 atoms, 72 k-points, bands at 6 k-points, spin-polarised): 97 s on 32 vCPUs (AMD EPYC).", "PBEsol+U single point, 2 runs (12 atoms, 10 k-points, spin-polarised): 8 to 10 s each on 4 vCPUs (AMD EPYC).", "PBEsol+U search for the lowest filling of the orbitals (12 atoms, 10 k-points, spin-polarised, light settings): 17 s on 4 vCPUs (AMD EPYC).", "Together these used 2.7 vCPU-hours."]}}